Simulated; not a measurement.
{"material": "Pd₃B on SiGe(001)", "family": "metallic compounds on silicon and germanium", "design": {"semiconductor": "SiGe", "face": "(001)", "contact": "Pd3B"}, "name": "Pd₃B on SiGe(001)", "semiconductor": "SiGe", "semiconductor_face": "(001)", "contact": "Pd3B", "contact_structure": "relaxed from COD 1511295", "contact_space_group": "Pnma", "spin": "none, so any magnetic order is left out", "terminating_element": null, "segregated_element": null, "method": "Periodic cells of alternating semiconductor and contact, each with two interfaces and its own orientation of the contact, which takes the strain. The learned potential PET-MAD chose each cell's endings and arrangement. Our DFT code then relaxed all but the semiconductor's middle in r²SCAN (PAW, 480 eV). A barrier joins r²SCAN's Fermi level to the bulk's HSE06 band edges through the electrostatic potential in that middle, with spin–orbit coupling in the valence edge. It and the interface energy are means of the cell's two interfaces. The interface energy is against the bulk semiconductor and the strained contact, whose strain energy is the learned potential's, at the chemical potentials given, which are in the middle of any range that is left free, and against the pure element for any added atoms. That with no reservoir has each cell at the potentials that favour it least, of those that the two crystals allow. A relaxation has settled once its forces are under 0.12 eV/Å and the next step promises under 0.03 eV, or once they are under 0.35 eV/Å and two steps have gained under 0.03 eV.", "check_against_measurements": {"summary": "This method failed its comparison with measurements on such contacts. Against published barriers of 12 compound contacts on Si and Ge, half of them sputtered nitrides and most with one reading, it was 0.30 eV off (root mean square). The difference between two contacts was 0.36 eV off, which is worse than the 0.26 eV of predicting none, and had the right sign in only 7 of 18 pairs that differ by 0.2 eV or more. Three of the nitrides, including the worst miss, had an amorphous layer at the interface, which the calculation lacks, but it fails without them too. SiGe and interface energies are unchecked. So these values are this method's, and aren't known to be a real contact's.", "properties": {}}, "notes": ["every interface is clean and at 0 K; the search lets the outer 3 to 4 Å of each crystal mix, which for a reactive metal can take up most or all of the contact, as that may be only 11 Å thick", "the search is short and can miss the lowest arrangement, and the barriers have no image lowering or band bending", "the k-mesh is shifted to leave out the zone's centre, so states at a band's very edge aren't sampled; a negative barrier means that the Fermi level lies in the band, and its size is rough", "VASP supplied the band edges' small steps from the k-mesh to the true extrema, and the spin–orbit shift", "SiGe is an ordered crystal, which stands for the alloy with equal parts"], "caution": "Some of these results are doubtful; see the notes after them.", "electron_barrier_eV": 0.79, "hole_barrier_eV": 0.25, "hse06_band_gap_eV": 1.03, "interface_energy_J_per_m2": 0.19, "interface_energy_with_no_reservoir_J_per_m2": 0.37, "values_are": "means over the cells", "cells_without_a_result": 0, "barrier_standard_error_eV": 0.14, "barrier_standard_error_is": "from the 0.14 eV by which such a contact's cells usually scatter", "chemical_potentials_against_the_elements_eV": {"Si": 0.01, "Ge": 0.01, "Pd": -0.18, "B": -0.56}, "cells": [{"contact_face": "(100)", "contact_strains_percent": [1.1, -4.3], "area_angstrom2": 107.6, "formula": "B28Ge56Pd97Si63", "electron_barrier_eV": 0.79, "hole_barrier_eV": 0.25, "interface_energy_J_per_m2": 0.19, "depth_of_the_deepest_atom_whose_bonding_differs_from_the_bulks_angstrom": 4.1, "k_mesh": [4, 2, 1], "largest_force_eV_per_angstrom": 0.103, "relaxation_settled": true, "thickest_mixed_layer_angstrom": 4.1, "contact_atoms": 125, "contact_atoms_over_3.6_angstrom_from_the_semiconductors": 58, "structure_from_the_learned_potential": {"lattice_angstrom": [[3.921, 7.841, 0.0], [-11.762, 3.921, 0.0], [3.655, -0.533, 38.137]], "species": ["Pd", "Pd", "Pd", "B", "Pd", "Pd", "Pd", "B", "B", "Pd", "Pd", "Pd", "B", "Pd", "Pd", "Si", "Pd", "Pd", "Pd", "Pd", "B", "Pd", "Si", "Pd", "Si", "Pd", "Pd", "Pd", "Si", "Si", "Pd", "Pd", "Si", "Pd", "Si", "Pd", "Pd", "Ge", "Ge", "Ge", "Ge", "Ge", "Ge", "Ge", "Si", "Si", "Si", "Si", "Si", "Si", "Si", "Ge", "Ge", "Ge", "Ge", "Ge", "Ge", "Ge", "Si", "Si", "Si", "Si", "Si", "Si", "Si", "Ge", "Ge", "Ge", "Ge", "Ge", "Ge", "Ge", "Si", "Si", "Si", "Si", "Si", "Si", "Si", "Ge", "Ge", "Ge", "Ge", "Ge", "Ge", "Ge", "Si", "Si", "Si", "Si", "Si", "Si", "Si", "Ge", "Ge", "Ge", "Ge", "Ge", "Ge", "Ge", "Si", "Si", "Si", "Si", "Si", "Si", "Si", "Ge", "Ge", "Ge", "Ge", "Ge", "Ge", "Ge", "Si", "Si", "Si", "Si", "Si", "Si", "Si", "Ge", "Ge", "Ge", "Ge", "Ge", "Ge", "Ge", "Si", "Si", "Si", "Si", "Si", "Si", "Si", "Ge", "Ge", "Ge", "Ge", "Ge", "Ge", "Ge", "Pd", "Pd", "Si", "Pd", "Si", "Si", "Pd", "Pd", "Pd", "Pd", "Pd", "Si", "Si", "Pd", "Pd", "Pd", "Pd", "Pd", "Pd", "Pd", "Si", "Pd", "Pd", "Pd", "B", "B", "B", "Si", "Pd", "Pd", "B", "Pd", "B", "Pd", "Pd", "Pd", "B", "B", "B", "Pd", "Pd", "Pd", "Pd", "Pd", "Pd", "Pd", "Pd", "Pd", "Pd", "Pd", "Pd", "B", "B", "B", "Pd", "Pd", "Pd", "Pd", "Pd", "Pd", "B", "B", "B", "Pd", "Pd", "Pd", "Pd", "Pd", "Pd", "Pd", "Pd", "Pd", "Pd", "Pd", "Pd", "B", "B", "B", "Pd", "Pd", "Pd", "Pd", "Pd", "Pd", "B", "B", "B", "Pd", "Pd", "Pd", "Pd", "Pd", "Pd", "Pd", "Pd", "Pd", "Pd", "Pd", "Pd", "B", "B", "B"], "cartesian_positions_angstrom": [[-1.083, 5.35, -15.954], [-10.398, 5.4, -15.772], [-3.74, 9.362, -15.727], [-4.946, 7.679, -15.566], [-3.561, 2.014, -15.514], [-8.735, 9.96, -15.418], [-5.946, 5.927, -15.259], [-7.372, 11.462, -15.188], [0.438, 3.295, -15.077], [-8.464, 6.974, -14.785], [-3.433, 4.609, -14.695], [0.388, 7.204, -14.656], [-7.883, 3.376, -14.472], [-5.786, 3.244, -14.499], [-1.152, 0.881, -14.522], [-1.785, 8.491, -14.519], [-6.349, 8.789, -14.514], [-3.727, 7.197, -13.899], [-1.081, 3.506, -13.668], [-9.828, 3.528, -13.693], [-2.993, 2.707, -13.664], [1.317, 4.789, -13.624], [-5.166, 5.337, -13.0], [-7.464, 4.889, -12.955], [-8.147, 8.348, -12.918], [-3.64, 9.79, -12.799], [-0.446, 9.167, -12.744], [3.272, 6.771, -12.614], [0.447, 1.1, -12.563], [0.932, 7.2, -12.358], [-3.585, 3.927, -11.996], [-9.537, 6.506, -11.954], [-4.665, 7.91, -11.833], [-1.816, 1.47, -11.745], [0.104, 4.041, -11.709], [-6.845, 7.234, -11.33], [-2.387, 7.687, -11.15], [-7.788, 9.554, -10.522], [-3.96, 10.364, -10.438], [-7.903, 5.103, -10.418], [0.044, 6.03, -10.42], [-4.097, 2.174, -10.394], [-3.904, 5.755, -10.388], [0.088, 2.176, -10.228], [-5.891, 9.85, -9.085], [-5.925, 5.896, -9.1], [2.028, 5.806, -9.074], [-2.057, 1.925, -9.094], [-1.925, 6.011, -9.058], [-2.089, 9.847, -9.013], [-9.718, 5.775, -8.964], [-1.944, 3.94, -7.701], [-5.873, 7.862, -7.695], [1.968, 7.798, -7.68], [-9.761, 7.805, -7.635], [-5.871, 3.965, -7.609], [-1.979, 7.894, -7.594], [-9.852, 3.863, -7.555], [-0.045, -0.002, -6.22], [0.006, 3.91, -6.27], [-7.844, 3.92, -6.234], [-7.807, 7.845, -6.253], [0.012, 7.846, -6.255], [-3.893, 3.933, -6.258], [-3.948, 7.843, -6.244], [0.0, 1.96, -4.852], [0.0, 5.881, -4.852], [-7.841, 5.881, -4.852], [-7.841, 9.802, -4.852], [-3.921, 1.96, -4.852], [-3.921, 5.881, -4.852], [-3.921, 9.802, -4.852], [-5.881, 9.802, -3.465], [-9.802, 5.881, -3.465], [-5.881, 1.96, -3.465], [-5.881, 5.881, -3.465], [1.96, 5.881, -3.465], [-1.96, 1.96, -3.465], [-1.96, 5.881, -3.465], [-9.802, 3.921, -2.079], [1.96, 3.921, -2.079], [-5.881, 3.921, -2.079], [-5.881, 7.841, -2.079], [1.96, 7.841, -2.079], [-1.96, 3.921, -2.079], [-1.96, 7.841, -2.079], [-3.921, 7.841, -0.693], [-7.841, 3.921, -0.693], [0.0, 7.841, -0.693], [-3.921, 3.921, -0.693], [-7.841, 7.841, -0.693], [0.0, 0.0, -0.693], [0.0, 3.921, -0.693], [-3.921, 9.802, 0.693], [-7.841, 5.881, 0.693], [-3.921, 1.96, 0.693], [-3.921, 5.881, 0.693], [-7.841, 9.802, 0.693], [0.0, 1.96, 0.693], [0.0, 5.881, 0.693], [-1.96, 5.881, 2.079], [-5.881, 1.96, 2.079], [1.96, 5.881, 2.079], [-1.96, 1.96, 2.079], [-5.881, 5.881, 2.079], [-5.881, 9.802, 2.079], [-9.802, 5.881, 2.079], [-1.96, 7.841, 3.465], [-5.881, 3.921, 3.465], [1.96, 7.841, 3.465], [-1.96, 3.921, 3.465], [-5.881, 7.841, 3.465], [-9.802, 3.921, 3.465], [1.96, 3.921, 3.465], [0.0, 3.921, 4.852], [0.0, 7.841, 4.852], [-7.841, 7.841, 4.852], [0.0, 0.0, 4.852], [-3.921, 3.921, 4.852], [-3.921, 7.841, 4.852], [-7.841, 3.921, 4.852], [0.019, 5.876, 6.228], [-3.914, 1.97, 6.219], [-7.889, 9.804, 6.243], [-0.026, 1.957, 6.238], [-3.881, 5.874, 6.279], [-3.942, 9.792, 6.245], [-7.775, 5.879, 6.253], [-9.787, 5.866, 7.555], [-1.944, 9.776, 7.59], [-5.936, 9.803, 7.615], [-1.992, 1.944, 7.653], [1.916, 5.947, 7.697], [-1.888, 5.804, 7.707], [-5.812, 5.871, 7.754], [1.963, 3.892, 8.932], [-9.87, 3.939, 8.962], [-1.718, 7.847, 9.004], [-5.84, 3.81, 9.087], [-6.1, 7.902, 9.091], [-1.846, 3.792, 9.198], [1.884, 7.914, 9.17], [-3.745, 5.754, 9.478], [0.141, 5.742, 9.849], [-7.914, 3.635, 10.374], [-4.007, 3.144, 10.5], [0.013, 0.616, 10.461], [-3.649, 7.969, 10.457], [-8.056, 7.995, 10.597], [0.211, 3.073, 10.576], [-0.023, 8.328, 10.696], [-5.292, 9.486, 11.225], [-5.627, 6.504, 11.344], [1.771, 5.351, 11.495], [-7.866, 5.759, 11.445], [-2.022, 4.643, 11.597], [-2.488, 9.814, 11.602], [-8.088, 10.662, 12.142], [-1.762, 1.785, 12.071], [-9.683, 4.18, 12.108], [-3.159, 6.99, 12.517], [-9.613, 6.911, 12.72], [-0.129, 4.121, 12.867], [-0.191, 6.608, 12.885], [-4.734, 4.297, 12.954], [-7.034, 8.144, 13.135], [-2.922, 3.278, 13.107], [-6.084, 10.131, 13.232], [-5.247, 6.869, 13.321], [1.949, 7.818, 13.513], [-4.346, 1.539, 13.462], [-7.104, 5.506, 13.781], [-2.502, 8.915, 13.48], [2.018, 5.408, 13.94], [-9.273, 5.254, 13.895], [-4.538, 8.778, 14.081], [0.442, 0.881, 14.272], [-2.058, 4.812, 14.344], [-8.38, 8.052, 14.856], [0.154, 7.815, 14.84], [-5.92, 4.029, 14.702], [-2.052, 7.534, 14.982], [-8.805, 3.538, 14.857], [0.368, 3.496, 15.044], [-4.506, 6.149, 15.078], [-7.212, 10.025, 15.033], [-2.054, 2.153, 14.85], [-9.119, 6.16, 15.775], [0.028, 6.024, 15.916], [-2.588, 10.068, 15.598], [-6.741, 7.483, 15.966], [2.294, 7.516, 15.891], [-4.186, 3.555, 15.808], [-3.916, 7.811, 16.259], [-10.547, 3.855, 16.233], [-1.331, 3.907, 16.227], [-6.576, 4.75, 16.646], [-9.196, 8.69, 16.748], [-0.091, 8.735, 16.729], [-5.042, 9.418, 16.991], [0.146, 1.549, 17.041], [-2.474, 5.5, 17.066], [-7.658, 6.321, 17.557], [1.381, 6.337, 17.532], [-5.188, 2.504, 17.416], [-4.87, 6.686, 17.847], [-7.485, 10.589, 17.832], [-2.267, 2.759, 17.735], [-2.552, 8.138, 17.835], [-9.082, 4.187, 17.781], [0.063, 4.138, 17.911], [-7.089, 8.072, 18.706], [2.04, 8.092, 18.633], [-4.452, 4.134, 18.637], [-9.427, 6.682, 18.715], [-0.349, 6.719, 18.72], [-6.844, 2.818, 18.674], [-3.083, 6.361, 19.012], [-5.707, 10.335, 19.007], [-0.582, 2.405, 19.031], [-7.041, 5.455, 19.506], [2.091, 5.472, 19.459], [-4.461, 1.586, 19.531], [-4.606, 8.735, 19.834], [-11.14, 4.783, 19.823], [-2.006, 4.795, 19.903], [-8.524, 7.836, 20.334], [0.64, 7.881, 20.236], [-5.761, 3.94, 20.306], [-2.284, 7.537, 20.735], [-8.772, 3.59, 20.684], [0.404, 3.546, 20.64], [-4.556, 6.058, 20.581], [-7.167, 10.021, 20.647], [-1.997, 2.205, 20.65], [-9.122, 6.144, 21.544], [0.074, 6.131, 21.42], [-2.546, 10.121, 21.446], [-6.69, 7.538, 21.508], [2.381, 7.494, 21.381], [-4.139, 3.685, 21.761], [-4.186, 7.768, 21.798], [-10.552, 3.854, 21.782], [-1.306, 3.807, 21.845]]}, "structure_relaxed_in_r2scan": {"lattice_angstrom": [[3.921, 7.841, 0.0], [-11.762, 3.921, 0.0], [3.614, -0.507, 38.144]], "species": ["Pd", "Pd", "Pd", "B", "Pd", "Pd", "Pd", "B", "B", "Pd", "Pd", "Pd", "B", "Pd", "Pd", "Si", "Pd", "Pd", "Pd", "Pd", "B", "Pd", "Si", "Pd", "Si", "Pd", "Pd", "Pd", "Si", "Si", "Pd", "Pd", "Si", "Pd", "Si", "Pd", "Pd", "Ge", "Ge", "Ge", "Ge", "Ge", "Ge", "Ge", "Si", "Si", "Si", "Si", "Si", "Si", "Si", "Ge", "Ge", "Ge", "Ge", "Ge", "Ge", "Ge", "Si", "Si", "Si", "Si", "Si", "Si", "Si", "Ge", "Ge", "Ge", "Ge", "Ge", "Ge", "Ge", "Si", "Si", "Si", "Si", "Si", "Si", "Si", "Ge", "Ge", "Ge", "Ge", "Ge", "Ge", "Ge", "Si", "Si", "Si", "Si", "Si", "Si", "Si", "Ge", "Ge", "Ge", "Ge", "Ge", "Ge", "Ge", "Si", "Si", "Si", "Si", "Si", "Si", "Si", "Ge", "Ge", "Ge", "Ge", "Ge", "Ge", "Ge", "Si", "Si", "Si", "Si", "Si", "Si", "Si", "Ge", "Ge", "Ge", "Ge", "Ge", "Ge", "Ge", "Si", "Si", "Si", "Si", "Si", "Si", "Si", "Ge", "Ge", "Ge", "Ge", "Ge", "Ge", "Ge", "Pd", "Pd", "Si", "Pd", "Si", "Si", "Pd", "Pd", "Pd", "Pd", "Pd", "Si", "Si", "Pd", "Pd", "Pd", "Pd", "Pd", "Pd", "Pd", "Si", "Pd", "Pd", "Pd", "B", "B", "B", "Si", "Pd", "Pd", "B", "Pd", "B", "Pd", "Pd", "Pd", "B", "B", "B", "Pd", "Pd", "Pd", "Pd", "Pd", "Pd", "Pd", "Pd", "Pd", "Pd", "Pd", "Pd", "B", "B", "B", "Pd", "Pd", "Pd", "Pd", "Pd", "Pd", "B", "B", "B", "Pd", "Pd", "Pd", "Pd", "Pd", "Pd", "Pd", "Pd", "Pd", "Pd", "Pd", "Pd", "B", "B", "B", "Pd", "Pd", "Pd", "Pd", "Pd", "Pd", "B", "B", "B", "Pd", "Pd", "Pd", "Pd", "Pd", "Pd", "Pd", "Pd", "Pd", "Pd", "Pd", "Pd", "B", "B", "B"], "cartesian_positions_angstrom": [[-0.994, 5.263, -15.904], [-10.289, 5.393, -15.911], [-3.716, 9.317, -15.708], [-4.943, 7.684, -15.515], [-3.526, 2.05, -15.526], [-8.466, 9.778, -15.252], [-5.935, 5.915, -15.27], [-7.366, 11.534, -15.367], [0.239, 3.655, -15.202], [-8.403, 7.009, -14.8], [-3.375, 4.63, -14.696], [0.336, 7.243, -14.636], [-7.927, 3.345, -14.48], [-5.776, 3.262, -14.51], [-1.166, 0.729, -14.623], [-1.754, 8.499, -14.524], [-6.081, 8.627, -13.998], [-3.644, 7.155, -13.858], [-1.032, 3.258, -13.606], [-9.945, 3.524, -13.782], [-3.032, 2.766, -13.665], [1.206, 4.843, -13.652], [-5.233, 5.291, -12.99], [-7.542, 4.847, -12.992], [-8.286, 8.464, -12.938], [-3.614, 9.822, -12.811], [-0.468, 9.241, -12.737], [3.173, 6.849, -12.526], [0.351, 1.196, -12.674], [0.827, 7.261, -12.294], [-3.555, 3.991, -11.991], [-9.6, 6.529, -12.075], [-4.708, 7.988, -11.877], [-1.854, 1.471, -11.573], [0.061, 4.047, -11.702], [-6.878, 7.217, -11.523], [-2.454, 7.7, -11.194], [-7.814, 9.508, -10.504], [-3.956, 10.427, -10.436], [-7.936, 5.193, -10.402], [0.032, 6.015, -10.375], [-4.053, 2.249, -10.361], [-3.961, 5.802, -10.389], [0.153, 2.196, -10.216], [-5.89, 9.848, -9.1], [-5.958, 5.887, -9.075], [2.022, 5.783, -9.041], [-2.033, 1.908, -9.057], [-1.963, 5.995, -9.05], [-2.077, 9.864, -9.022], [-9.702, 5.773, -8.876], [-1.936, 3.939, -7.696], [-5.875, 7.864, -7.703], [1.978, 7.784, -7.661], [-9.77, 7.81, -7.588], [-5.866, 3.964, -7.597], [-1.976, 7.896, -7.608], [-9.852, 3.835, -7.539], [-0.038, -0.006, -6.206], [0.002, 3.91, -6.25], [-7.842, 3.913, -6.226], [-7.8, 7.85, -6.243], [0.012, 7.844, -6.253], [-3.891, 3.928, -6.251], [-3.947, 7.845, -6.249], [0.0, 1.96, -4.852], [0.0, 5.881, -4.852], [-7.841, 5.881, -4.852], [-7.841, 9.802, -4.852], [-3.921, 1.96, -4.852], [-3.921, 5.881, -4.852], [-3.921, 9.802, -4.852], [-5.881, 9.802, -3.465], [-9.802, 5.881, -3.465], [-5.881, 1.96, -3.465], [-5.881, 5.881, -3.465], [1.96, 5.881, -3.465], [-1.96, 1.96, -3.465], [-1.96, 5.881, -3.465], [-9.802, 3.921, -2.079], [1.96, 3.921, -2.079], [-5.881, 3.921, -2.079], [-5.881, 7.841, -2.079], [1.96, 7.841, -2.079], [-1.96, 3.921, -2.079], [-1.96, 7.841, -2.079], [-3.921, 7.841, -0.693], [-7.841, 3.921, -0.693], [0.0, 7.841, -0.693], [-3.921, 3.921, -0.693], [-7.841, 7.841, -0.693], [0.0, 0.0, -0.693], [0.0, 3.921, -0.693], [-3.921, 9.802, 0.693], [-7.841, 5.881, 0.693], [-3.921, 1.96, 0.693], [-3.921, 5.881, 0.693], [-7.841, 9.802, 0.693], [0.0, 1.96, 0.693], [0.0, 5.881, 0.693], [-1.96, 5.881, 2.079], [-5.881, 1.96, 2.079], [1.96, 5.881, 2.079], [-1.96, 1.96, 2.079], [-5.881, 5.881, 2.079], [-5.881, 9.802, 2.079], [-9.802, 5.881, 2.079], [-1.96, 7.841, 3.465], [-5.881, 3.921, 3.465], [1.96, 7.841, 3.465], [-1.96, 3.921, 3.465], [-5.881, 7.841, 3.465], [-9.802, 3.921, 3.465], [1.96, 3.921, 3.465], [0.0, 3.921, 4.852], [0.0, 7.841, 4.852], [-7.841, 7.841, 4.852], [0.0, 0.0, 4.852], [-3.921, 3.921, 4.852], [-3.921, 7.841, 4.852], [-7.841, 3.921, 4.852], [0.022, 5.874, 6.226], [-3.914, 1.974, 6.209], [-7.88, 9.806, 6.22], [-0.027, 1.957, 6.237], [-3.89, 5.883, 6.291], [-3.939, 9.798, 6.246], [-7.798, 5.876, 6.25], [-9.8, 5.877, 7.576], [-1.937, 9.816, 7.583], [-5.945, 9.814, 7.6], [-2.0, 1.946, 7.639], [1.937, 5.932, 7.662], [-1.866, 5.816, 7.723], [-5.846, 5.893, 7.734], [1.998, 3.919, 8.93], [-9.873, 3.933, 8.969], [-1.683, 7.879, 8.999], [-5.838, 3.854, 9.099], [-6.068, 7.917, 9.07], [-1.827, 3.781, 9.194], [1.861, 7.889, 9.118], [-3.728, 5.695, 9.454], [0.122, 5.762, 9.9], [-7.912, 3.579, 10.37], [-4.013, 3.14, 10.547], [-0.045, 0.595, 10.453], [-3.652, 7.926, 10.422], [-8.011, 7.946, 10.603], [0.223, 3.084, 10.576], [-0.013, 8.333, 10.699], [-5.237, 9.456, 11.284], [-5.632, 6.5, 11.328], [1.813, 5.278, 11.46], [-7.857, 5.72, 11.46], [-2.011, 4.618, 11.604], [-2.479, 9.757, 11.588], [-8.104, 10.662, 12.151], [-1.713, 1.762, 12.08], [-9.683, 4.166, 12.051], [-3.137, 6.996, 12.514], [-9.607, 6.888, 12.718], [-0.082, 4.156, 12.852], [-0.202, 6.611, 12.93], [-4.717, 4.317, 12.954], [-7.012, 8.111, 13.14], [-2.911, 3.26, 13.075], [-6.062, 10.1, 13.236], [-5.173, 6.798, 13.292], [1.947, 7.807, 13.534], [-4.335, 1.557, 13.435], [-7.095, 5.478, 13.786], [-2.512, 8.952, 13.494], [2.036, 5.389, 13.918], [-9.264, 5.19, 13.853], [-4.54, 8.752, 14.111], [0.443, 0.864, 14.25], [-2.064, 4.79, 14.331], [-8.372, 8.034, 14.862], [0.132, 7.814, 14.826], [-5.86, 4.052, 14.72], [-2.053, 7.536, 14.983], [-8.825, 3.525, 14.904], [0.348, 3.501, 15.045], [-4.512, 6.116, 15.089], [-7.205, 10.0, 15.036], [-2.06, 2.135, 14.862], [-9.123, 6.149, 15.741], [0.038, 6.029, 15.92], [-2.588, 10.086, 15.568], [-6.739, 7.478, 15.986], [2.314, 7.502, 15.91], [-4.168, 3.538, 15.844], [-3.927, 7.803, 16.235], [-10.577, 3.881, 16.222], [-1.349, 3.866, 16.218], [-6.573, 4.748, 16.667], [-9.205, 8.68, 16.744], [-0.07, 8.737, 16.722], [-5.047, 9.421, 16.989], [0.113, 1.567, 17.032], [-2.466, 5.506, 17.052], [-7.678, 6.31, 17.545], [1.399, 6.34, 17.552], [-5.231, 2.447, 17.444], [-4.857, 6.687, 17.847], [-7.502, 10.6, 17.827], [-2.273, 2.784, 17.776], [-2.557, 8.166, 17.82], [-9.109, 4.189, 17.8], [0.047, 4.165, 17.916], [-7.099, 8.088, 18.694], [2.01, 8.113, 18.644], [-4.481, 4.119, 18.602], [-9.452, 6.699, 18.682], [-0.365, 6.741, 18.72], [-6.861, 2.83, 18.71], [-3.045, 6.378, 18.986], [-5.741, 10.309, 18.995], [-0.557, 2.407, 19.02], [-7.077, 5.473, 19.483], [2.075, 5.482, 19.486], [-4.462, 1.584, 19.546], [-4.594, 8.731, 19.8], [-11.131, 4.772, 19.802], [-2.012, 4.801, 19.898], [-8.523, 7.826, 20.291], [0.621, 7.868, 20.252], [-5.776, 3.969, 20.336], [-2.305, 7.533, 20.781], [-8.78, 3.536, 20.731], [0.407, 3.546, 20.643], [-4.531, 5.999, 20.53], [-7.187, 10.022, 20.666], [-1.999, 2.222, 20.655], [-9.115, 6.108, 21.498], [0.036, 6.128, 21.429], [-2.504, 10.078, 21.467], [-6.634, 7.553, 21.466], [2.352, 7.511, 21.386], [-4.129, 3.664, 21.764], [-4.311, 7.712, 21.671], [-10.633, 3.894, 21.746], [-1.282, 3.833, 21.853]]}}], "notes_on_the_results": {"notes": ["in its cell the two crystals have mixed, so the interface isn't abrupt: the barrier there is that of the mixed layer found, and not of the contact's own crystal and face, and the interface energy includes the heat of that reaction, as far as this thin cell and short search let it go", "the search could add or remove atoms at the chemical potentials given, as if from a reservoir, and the interface energy includes what that gained; had the two crystals been their only source, with pure elements left over, the same cells would give 0.37 J/m², or less if those elements reacted in turn"]}, "run_times": ["structure search with the learned potential PET-MAD (244 atoms): 1,362 s on 16 vCPUs (AMD EPYC).", "r²SCAN relaxation in our DFT code (244 atoms): 416 s on 60 vCPUs (AMD EPYC).", "r²SCAN single point in our DFT code (244 atoms): 848 s on 60 vCPUs (Intel Xeon)."]}